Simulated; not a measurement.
{"formula": "Y4GeO8", "space_group": "Pnma", "property": "point defect", "of": {"defect": "interstitial Ge"}, "method": {"name": "HSE06 supercell at one k-point, with the atoms held where r²SCAN left them after a search in PBEsol, and corrected for its size", "program": "VASP 6.6.1, with our DFT code for the band gap and the permittivities, and pydefect 0.10.1 for the correction"}, "notes": ["Charges from +4 to 0 were calculated, in a supercell of 104 atoms whose images lie 8.9 Å apart. There, at one mean-value k-point, away from Γ, VASP relaxed 19 defect structures with PBEsol, and then, with r²SCAN, the best at each charge that the defect held. A relaxation stops, often at its first step in the second functional, once it is predicted to gain under 4 meV more in the first or 8 meV in the second, and that gain is counted. One that runs out of steps may have up to 50 meV left. The size correction (after Kumagai and Oba) uses a static permittivity of 11.3 to 15.3 by axis.", "Only its likeliest places were calculated, so a lower one may have been missed. Only the nearest neighbours are listed, so longer bonds may be left out.", "The remaining notes are on the crystal's structure and ground state.", "The gap in r²SCAN is typically 20 to 30% too narrow, by our tests."], "caution": "Some of these results are doubtful; see the notes after them.", "values": {"host_band_gap_eV": 5.0, "stable_charges": [4, 2, 0], "further_charges_may_be_stable": true, "transition_levels": [{"charges": "+4/+2", "above_valence_band_eV": 2.45, "below_conduction_band_eV": 2.56}, {"charges": "+2/0", "above_valence_band_eV": 2.9, "below_conduction_band_eV": 2.11}]}, "structure": {"cell": {"a": 18.201, "b": 7.098, "c": 5.438}, "sites": [["Y", "4c", 0.0202, 0.25, 0.0251], ["Y", "4c", 0.2157, 0.25, 0.0289], ["Y", "8d", 0.0975, 0.0067, 0.531], ["Ge", "4c", 0.3205, 0.25, 0.491], ["O", "4c", 0.1215, 0.25, 0.2767], ["O", "4c", 0.1214, 0.25, 0.7764], ["O", "4c", 0.3356, 0.25, 0.8132], ["O", "4c", 0.4016, 0.25, 0.3114], ["O", "8d", 0.0095, 0.5258, 0.2575], ["O", "8d", 0.2261, 0.5557, 0.8645]], "relaxed_in": "r²SCAN", "starting_structure": "a guess, made by putting other elements into another crystal's structure, and relaxing or resizing it with learned potentials"}, "ground_state": {"method": "r²SCAN", "program": "our DFT code", "energy_above_hull_meV_per_atom": 0, "magnetic_order": "none"}, "notes_on_the_results": {"notes": ["VASP then ran HSE06 on five of the defect's structures and on the perfect cell, with the atoms held. Those are the states that were stable in r²SCAN or might become so, and the hybrid hasn't tested any other charge. The valence-band top is the perfect cell's highest level, moved by r²SCAN's step from its k-point to the true top, and the gap of 5.0 eV is HSE06's by our DFT code.", "As the Fermi level rises through the gap, the defect's charge goes from +4 to +2, then 0. (+4/+2) lies 2.45 eV above the valence-band top and 2.56 eV below the conduction-band bottom. It takes more than one electron at once (negative U), and there the charge +3 lies 0.28 eV higher. (+2/0) lies 2.90 eV above the valence-band top and 2.11 eV below the conduction-band bottom. It takes more than one electron at once (negative U), and there the charge +1 lies 0.16 eV higher. No negative state was found to be stable in the gap.", "Counting from the valence-band top, the study from r²SCAN's energies, in the same gap, has (+4/+2) at 2.31 eV; (+2/0) at 2.82 eV.", "At a charge of +2, it has 2 O at 1.79 to 1.98 Å, and 2 Y atoms have moved 0.8 Å away from it. At a charge of 0, it has 3 O at 1.84 to 2.10 Å, and one Ge atom has moved 1.4 Å away from it. At a charge of +4, it has 5 O at 1.87 to 1.91 Å, and 4 O atoms have moved 0.7 to 0.8 Å off their sites.", "No run was made at a negative charge, since the search stops where PBEsol shows no level of the defect's own for more electrons, so such a state isn't ruled out.", "HSE06 often makes so wide a gap too narrow, by a few tenths of an eV or, in the widest, by over 2 eV, so levels may lie further from one edge or both than is given, and one just inside the true gap may be missed."], "on_the_method": {"known_error": "This sort of defect wasn't checked systematically, but donors' levels deeper than 0.1 eV were 0.3 eV from measured ones on average, and anion vacancies' 0.5 eV."}}, "run_times": {"this_property": ["Our DFT code, r²SCAN single point (52 atoms, 16 k-points): 28 s on 4 vCPUs (Intel Xeon).", "Our DFT code, HSE06 single point with band energies (52 atoms, 12 k-points, bands at 1 k-point): 2.0 min on 32 vCPUs (AMD EPYC).", "Our DFT code, r²SCAN single point with band energies (52 atoms, 24 k-points, bands at 4 k-points): 14 s on 16 vCPUs (AMD EPYC).", "Our DFT code, r²SCAN DFPT Γ-point phonons, permittivity and Born charges with their ground state (52 atoms, 16 k-points, further k-points of its own for the field's response): 5.3 min on 16 vCPUs (Intel Xeon).", "pydefect, finite-size charge corrections, 22 runs: 2 to 4 s each on 4 vCPUs, summing to 59 s.", "Its runs, timed or not, include those on the perfect crystal, and the semilocal search for the defect's structures."]}}